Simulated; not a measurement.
{"formula": "Ga3AlAs4", "space_group": "P-43m", "property": "a dopant's or impurity's charge states, levels and formation energy", "of": {"defect": "Sb on Ga's site"}, "series": ["Guests on Ga's site in Ga3AlAs4 (P-43m)", "Sb on Ga's site in different crystals"], "results": {"r²SCAN": {"method": {"name": "r²SCAN supercell at one k-point, searched from several starting structures in PBEsol, corrected for its size, and set against HSE06's band edges, with the energies of the states that are stable or nearly so from a larger supercell of 96 atoms at four k-points", "program": "VASP 6.6.1 for the supercells and the alignment of the band edges, and our DFT code for the host's permittivities, gap in HSE06 and competing phases, with our own scripts for the search, the relaxations and the size correction", "known_error": "As it's run here, against 16 measured levels of s and p elements on a site (12 in Si or Ge), this method was 0.09 eV off on average, or 7% of the gap (34% at worst), where guessing mid-gap is 31% off. That passed our mark. It gave no value for 2 more. The tests of the method as it's run here weren't blind: the calculation, and our rules for which values count, were refined after results on those cases had been seen, though nothing was fitted to them. Formation energies were checked only for 8 interstitial 3d metals in Si, and were 0.43 eV (16%) from measured ones on average, and mostly too low.", "formation_energies": "They are VASP's, all raised by 0.01 eV, which is our DFT code's difference from it on single points at a charge of +1, each with its own elements. That is because VASP's PAW files here are lighter."}, "values": {"host_band_gap_in_HSE06_eV": 1.67, "stable_charges": [2, 1, 0], "transition_levels": [{"charges": "+2/+1", "above_valence_band_eV": 0.7, "below_conduction_band_eV": 0.97}, {"charges": "+1/0", "above_valence_band_eV": 1.13, "below_conduction_band_eV": 0.54}], "formation_energy_with_fermi_level_at_valence_band_top_eV": {"+2": 0.09, "+1": 0.79, "0": 1.92, "-1": 3.75, "-2": 5.73}, "formation_energy_with_fermi_level_in_mid_gap_eV": 1.62, "growth_for_these_energies": {"favours_the_defect": "most", "chemical_potentials_from_elements_at_0_K_eV": {"Sb": 0.0, "Ga": -0.9}, "in_equilibrium_with": ["elemental As", "elemental Sb", "solid GaAs from the Materials Project"]}, "unpaired_electrons": {"+2": 0, "+1": 1, "0": 0}, "capture_of_a_carrier": {"check_of_the_relaxation_energy": {"method": "r²SCAN in VASP, on its own structures, corrected for each cell's size", "in_the_first_supercell_at_one_k_point_eV": 0.17, "in_96_atoms_with_four_k_points_eV": 0.18}, "charge_before": 2, "captures": "electron", "zero_phonon_line_eV": 0.97, "relaxation_energy_eV": 0.17, "mean_phonon_energy_meV": 26, "huang_rhys_factor": 6.5, "classical_barrier_to_nonradiative_capture_eV": 0.93, "emission_peak_if_radiative_eV": 0.8, "emission_width_at_300_K_eV": 0.23}}, "bader_charges": {"method": "Bader's partition of r²SCAN's density in our DFT code, on VASP's structures and spins, in units of e. They are usually much smaller than formal charges.", "by_the_cell's_charge": {"+2": {"guest": 0.6, "atom_that_it_replaces": 0.77, "nearest_neighbours": [{"element": "As", "count": 4, "mean_charge": -0.87, "in_the_perfect_crystal": -1.1}]}, "+1": {"guest": 0.6, "atom_that_it_replaces": 0.77, "nearest_neighbours": [{"element": "As", "count": 4, "mean_charge": -0.98, "in_the_perfect_crystal": -1.1}]}, "0": {"guest": 0.59, "atom_that_it_replaces": 0.77, "nearest_neighbours": [{"element": "As", "count": 4, "mean_charge": -1.08, "in_the_perfect_crystal": -1.1}]}}}, "second_code": {"method": "Our DFT code repeated the stable states in r²SCAN as single points on VASP's structures and spins, with its own PAW files and its own energies of the elements. It then searched each for a lower electronic state, with the spin free and the atoms held. The structures, the band edges, any change in a larger supercell and any hydrogen-like estimate are taken from the first calculation, so those aren't checked.", "levels_above_valence_band": {"(+2/+1)": {"VASP_eV": 0.7, "dft_eV": 0.71, "difference_as_percent_of_the_gap": 0.8}, "(+1/0)": {"VASP_eV": 1.13, "dft_eV": 1.14, "difference_as_percent_of_the_gap": 0.6}}, "formation_energy_from_the_elements_in_mid_gap": {"VASP_eV": 2.52, "dft_eV": 2.53, "difference_as_percent": 0.4}, "search_by_charge": {"+2": "It found no state more than 0.05 eV lower.", "+1": "It found no state more than 0.05 eV lower.", "0": "It found no state more than 0.05 eV lower."}}, "g0w0": {"method": "Our DFT code ran G₀W₀ from r²SCAN, without spin–orbit coupling, on the host's own cell, with a k-mesh of 3×3×3, and on the defect's closed shells, with the supercell's 48 sites and one k-point. A closed shell's quasiparticle gives the level with the atoms held, and our own code corrects that for the cell's size, taking its charge as a point. VASP's energy of the relaxation that follows is added where an electron leaves, and subtracted where one arrives. A level that takes several electrons at once is the mean of its steps. These levels weren't converged in the cell's size or checked against measurements, and a d or f level can depend strongly on the functional from which G₀W₀ starts.", "host's_gap_eV": 1.77, "levels": {"(+2/+1)": {"r²SCAN's_level_as_percent_of_HSE06's_gap": 42, "G₀W₀'s_level_above_its_valence_band_eV": 0.85, "as_percent_of_its_gap": 48, "steps": [{"from_charge": 2, "to_charge": 1, "G₀W₀'s_level_with_the_atoms_held_eV": 1.05, "r²SCAN's_relaxation_energy_eV": 0.17, "change_in_a_larger_supercell_eV": -0.04}]}, "(+1/0)": {"r²SCAN's_level_as_percent_of_HSE06's_gap": 68, "G₀W₀'s_level_above_its_valence_band_eV": 1.25, "as_percent_of_its_gap": 71, "steps": [{"from_charge": 0, "to_charge": 1, "G₀W₀'s_level_with_the_atoms_held_eV": 1.15, "r²SCAN's_relaxation_energy_eV": 0.1, "change_in_a_larger_supercell_eV": -0.01}]}}}}, "HSE06": {"method": {"name": "HSE06 supercell at one k-point, with the atoms relaxed from where r²SCAN left them after a search in PBEsol, and corrected for its size, with r²SCAN's changes of energy in a larger supercell of 96 atoms at four k-points", "program": "Our DFT code, after the semilocal runs in VASP 6.6.1, with our own scripts for the search, the relaxations and the size correction", "known_error": "As it's run here, against 18 measured levels of s and p elements on a site (13 in Si or Ge), this method was 0.08 eV off on average, or 9% of the gap (36% at worst), and mostly too high, where guessing mid-gap is 32% off. That passed our mark. The tests of the method as it's run here weren't blind: the calculation, and our rules for which values count, were refined after results on those cases had been seen, though nothing was fitted to them."}, "values": {"host_band_gap_eV": 1.67, "stable_charges": [2, 1, 0], "transition_levels": [{"charges": "+2/+1", "above_valence_band_eV": 0.82, "below_conduction_band_eV": 0.85}, {"charges": "+1/0", "above_valence_band_eV": 1.2, "below_conduction_band_eV": 0.47}]}}, "DD-RSH-CAM": {"method": {"name": "DD-RSH-CAM supercell at one k-point, with the atoms relaxed from where r²SCAN left them after a search in PBEsol, and corrected for its size, with r²SCAN's changes of energy in a larger supercell of 96 atoms at four k-points", "program": "Our DFT code, after the semilocal runs in VASP 6.6.1, with our own scripts for the search, the relaxations and the size correction", "known_error": "As it's run here, against 16 measured levels of s and p elements on a site (13 in Si or Ge), this method was 0.10 eV off on average, or 10% of the gap (42% at worst), and mostly too high, where guessing mid-gap is 31% off. That passed our mark. It gave no value for 2 more. The tests of the method as it's run here weren't blind: the calculation, and our rules for which values count, were refined after results on those cases had been seen, though nothing was fitted to them."}, "values": {"host_band_gap_eV": 1.89, "stable_charges": [2, 1, 0, -1], "transition_levels": [{"charges": "+2/+1", "above_valence_band_eV": 0.88, "below_conduction_band_eV": 1.01}, {"charges": "+1/0", "above_valence_band_eV": 1.25, "below_conduction_band_eV": 0.64}, {"charges": "0/-1", "above_valence_band_eV": 1.81, "below_conduction_band_eV": 0.09}]}}}, "formation_energy_from_the_elements_in_mid_gap": {"about": "The guest comes from its element at 0 K, and any atom that it replaces returns to its own, so no compound limits their chemical potentials. The Fermi level is in the middle of HSE06's gap, and each method has its own lowest charge there. The elements have r²SCAN's structures and magnetic orders in each method, but for weak moments and moves worth under 0.05 eV, and any change that r²SCAN found in a larger supercell is added in each. Unless it's noted otherwise, the r²SCAN and rev-vdW-DF2 values are VASP's, shifted by our DFT code's difference from it on single points in r²SCAN. The HSE06 value comes from the same code and supercells as its levels, with no dispersion forces. The rev-vdW-DF2 value comes from single points in VASP on r²SCAN's structures and spins, at each charge within 0.5 eV of the lowest in r²SCAN. HSE06's and rev-vdW-DF2's formation energies haven't been checked against measurements.", "r²SCAN": {"program": "VASP, shifted towards our DFT code", "charge": 1, "energy_eV": 2.53}, "HSE06": {"program": "our DFT code", "charge": 1, "energy_eV": 2.58, "by_charge_with_fermi_level_at_valence_band_top_eV": {"+2": 0.92, "+1": 1.74, "0": 2.94}}, "rev-vdW-DF2": {"program": "VASP, shifted towards our DFT code", "charge": 1, "energy_eV": 2.38}, "agreement": {"on_the_sign": "they agree", "spread_eV": 0.2, "spread_as_percent_of_the_mean_size": 8}}, "explaining_quantities": {"about": "These are for the first supercell, and the charges that came out stable, except those whose energy is only an estimate. Each functional relaxes from the last one's structure, and stops once it's predicted to gain under 8 meV more (16 in r²SCAN, after its first step), so distances may be a few hundredths of an Å off its own minimum, or still the last one's. One k-point can split bonds that should be equal, by as much as 6% for a soft centre in a narrow gap, and so a splitting of that size doesn't show a real distortion. A guest's move off its site may be false too. Orbitals are Kohn–Sham ones at the supercell's one k-point, which misses the band edges, and count from that functional's own valence-band top with no correction for the cell's charge, so they aren't transition levels. The nearest atoms needn't all be bonded.", "host_band_edges_on_r²SCAN's_structure_with_the_mean_potentials_aligned": {"r²SCAN": {"valence_band_top_eV": 0.0, "conduction_band_bottom_eV": 1.28}, "HSE06": {"valence_band_top_eV": -0.18, "conduction_band_bottom_eV": 1.49}}, "host_static_permittivity_in_r²SCAN_principal_values": [12.6, 12.6, 12.6], "r²SCAN": {"moments_and_shares": "within VASP's atomic spheres", "nearest_atoms_of_the_replaced_atom_Å": {"As": [2.46, 2.46, 2.46, 2.46]}, "by_charge": {"+2": {"no_atom_moved_in_this_functional": true, "nearest_atoms_Å": {"As": [2.61, 2.61, 2.61, 2.61]}, "guest_off_its_site_Å": 0.0, "largest_move_of_a_host_atom_Å": 0.16, "the_cell's_moment_μB": 0, "highest_filled_orbital": {"eV": -0.77, "percent_on_the_guest": 0}, "lowest_empty_orbital": {"eV": 1.0, "percent_on_the_guest": 21}}, "+1": {"no_atom_moved_in_this_functional": true, "nearest_atoms_Å": {"As": [2.68, 2.68, 2.68, 2.69]}, "guest_off_its_site_Å": 0.02, "largest_move_of_a_host_atom_Å": 0.25, "the_cell's_moment_μB": 1, "moment_on_the_guest_μB": 0.08, "highest_filled_orbital": {"eV": 0.81, "percent_on_the_guest": 20}, "lowest_empty_orbital": {"eV": 1.18, "percent_on_the_guest": 19}}, "0": {"no_atom_moved_in_this_functional": true, "nearest_atoms_Å": {"As": [2.73, 2.73, 2.74, 2.75]}, "guest_off_its_site_Å": 0.02, "largest_move_of_a_host_atom_Å": 0.3, "the_cell's_moment_μB": 0, "highest_filled_orbital": {"eV": 1.01, "percent_on_the_guest": 19}, "lowest_empty_orbital": {"eV": 1.73, "percent_on_the_guest": 13}}}}, "HSE06": {"moments_and_shares": "Hirshfeld's and Voronoi's, in our DFT code", "nearest_atoms_of_the_replaced_atom_Å": {"As": [2.46, 2.46, 2.46, 2.46]}, "by_charge": {"+2": {"nearest_atoms_Å": {"As": [2.59, 2.59, 2.59, 2.59]}, "guest_off_its_site_Å": 0.0, "largest_move_of_a_host_atom_Å": 0.14, "the_cell's_moment_μB": 0, "highest_filled_orbital": {"eV": -0.81, "percent_on_the_guest": 0}, "lowest_empty_orbital": {"eV": 1.48, "percent_on_the_guest": 13}}, "+1": {"no_atom_moved_in_this_functional": true, "nearest_atoms_Å": {"As": [2.68, 2.68, 2.68, 2.69]}, "guest_off_its_site_Å": 0.02, "largest_move_of_a_host_atom_Å": 0.25, "the_cell's_moment_μB": 1, "moment_on_the_guest_μB": 0.09, "highest_filled_orbital": {"eV": 0.93, "percent_on_the_guest": 13}, "lowest_empty_orbital": {"eV": 1.55, "percent_on_the_guest": 12}}, "0": {"no_atom_moved_in_this_functional": true, "nearest_atoms_Å": {"As": [2.73, 2.73, 2.74, 2.75]}, "guest_off_its_site_Å": 0.02, "largest_move_of_a_host_atom_Å": 0.3, "the_cell's_moment_μB": 0, "highest_filled_orbital": {"eV": 1.1, "percent_on_the_guest": 12}, "lowest_empty_orbital": {"eV": 2.06, "percent_on_the_guest": 11}}}}, "DD-RSH-CAM": {"moments_and_shares": "Hirshfeld's and Voronoi's, in our DFT code", "nearest_atoms_of_the_replaced_atom_Å": {"As": [2.46, 2.46, 2.46, 2.46]}, "by_charge": {"+2": {"nearest_atoms_Å": {"As": [2.59, 2.59, 2.59, 2.59]}, "guest_off_its_site_Å": 0.0, "largest_move_of_a_host_atom_Å": 0.13, "the_cell's_moment_μB": 0, "highest_filled_orbital": {"eV": -0.8, "percent_on_the_guest": 0}, "lowest_empty_orbital": {"eV": 1.57, "percent_on_the_guest": 13}}, "+1": {"nearest_atoms_Å": {"As": [2.66, 2.66, 2.66, 2.67]}, "guest_off_its_site_Å": 0.01, "largest_move_of_a_host_atom_Å": 0.22, "the_cell's_moment_μB": 1, "moment_on_the_guest_μB": 0.1, "highest_filled_orbital": {"eV": 0.98, "percent_on_the_guest": 12}, "lowest_empty_orbital": {"eV": 1.66, "percent_on_the_guest": 12}}, "0": {"nearest_atoms_Å": {"As": [2.72, 2.73, 2.73, 2.74]}, "guest_off_its_site_Å": 0.02, "largest_move_of_a_host_atom_Å": 0.29, "the_cell's_moment_μB": 0, "highest_filled_orbital": {"eV": 1.12, "percent_on_the_guest": 12}, "lowest_empty_orbital": {"eV": 2.1, "percent_on_the_guest": 10}}, "-1": {"nearest_atoms_Å": {"As": [2.64, 2.67, 2.72, 3.1]}, "guest_off_its_site_Å": 0.91, "largest_move_of_a_host_atom_Å": 0.39, "the_cell's_moment_μB": 1, "moment_on_the_guest_μB": 0.26, "highest_filled_orbital": {"eV": 1.31, "percent_on_the_guest": 21}, "lowest_empty_orbital": {"eV": 1.96, "percent_on_the_guest": 18}}}}}, "structure": {"host": {"relaxed_in": "r²SCAN", "relaxed_by": "our DFT code", "cell": {"a": 5.671}, "sites": [["Ga", "3c", 0, 0.5, 0.5], ["Al", "1a", 0, 0, 0], ["As", "4e", 0.2498, 0.2498, 0.2498]], "starting_structure": "an ordered model of a disordered alloy, made by putting other elements into a structure from the Materials Project or the Crystallography Open Database and relaxing it with the learned potential PET-OMat"}, "defect_in_r²SCAN": {"supercell_vectors_Å": [[-5.671, -5.671, 5.671], [-5.671, 5.671, 5.671], [-5.671, 0.0, -11.342]], "the_16_nearest_atoms_from_the_guest_by_charge_Å": {"+2": [["As", -1.52, -1.5, 1.51], ["As", -1.52, 1.5, -1.5], ["As", 1.53, -1.5, -1.51], ["As", 1.52, 1.5, 1.5], ["Al", -0.06, -2.85, -2.86], ["Al", 0.06, -2.85, 2.86], ["Ga", -2.88, -2.87, -0.06], ["Ga", 2.88, -2.86, 0.07], ["Al", 0.03, 2.88, -2.87], ["Al", -0.03, 2.88, 2.88], ["Ga", 2.88, 0.07, -2.88], ["Ga", -2.88, 0.07, 2.88], ["Ga", -2.89, 2.88, 0.05], ["Ga", 2.89, -0.05, 2.88], ["Ga", 2.89, 2.88, -0.05], ["Ga", -2.89, -0.05, -2.88]], "+1": [["As", -1.56, 1.53, -1.54], ["As", 1.52, -1.56, -1.56], ["As", -1.57, -1.55, 1.52], ["As", 1.54, 1.56, 1.55], ["Al", 0.02, -2.86, 2.86], ["Ga", 2.86, 0.03, -2.88], ["Ga", 2.87, -0.03, 2.87], ["Ga", 2.87, -2.88, 0.02], ["Ga", -2.9, 0.04, 2.85], ["Al", -0.07, -2.87, -2.88], ["Al", 0.0, 2.87, -2.88], ["Ga", 2.87, 2.89, -0.04], ["Al", -0.04, 2.89, 2.87], ["Ga", -2.91, 2.88, 0.02], ["Ga", -2.91, -2.88, -0.05], ["Ga", -2.9, -0.03, -2.89]], "0": [["As", 1.55, -1.59, -1.59], ["As", -1.57, 1.58, -1.58], ["As", -1.59, -1.6, 1.56], ["As", 1.57, 1.62, 1.57], ["Ga", -2.88, 0.03, 2.83], ["Al", 0.02, -2.86, 2.87], ["Ga", 2.87, 0.03, -2.87], ["Ga", 2.87, 0.01, 2.86], ["Ga", 2.89, -2.87, 0.0], ["Al", -0.04, -2.86, -2.9], ["Al", -0.02, 2.9, 2.87], ["Al", 0.0, 2.89, -2.89], ["Ga", 2.88, 2.9, -0.03], ["Ga", -2.89, 2.89, 0.0], ["Ga", -2.89, 0.01, -2.9], ["Ga", -2.91, -2.88, -0.04]]}}}, "notes": {"on all the methods": ["Charges from +2 to −2 were calculated, in a supercell of 48 atoms whose images lie 9.8 Å apart. There, at one mean-value k-point, away from Γ, VASP relaxed 59 defect structures with PBEsol, and then, with r²SCAN, the best at each charge that the defect held. A relaxation stops, often at its first step in the second functional, once it is predicted to gain under 4 meV more in the first or 8 meV in the second (16 after its first step), and that gain is counted. One that runs out of steps may have up to 50 meV left. The size correction (after Kumagai and Oba) uses a static permittivity of 12.6. Of the structures in PBEsol, 36 began from random distortions, at charges of +2, +1, 0, −1 and −2. Where PBEsol left other forms near the best there, the lowest few were relaxed in r²SCAN too. Last, six in PBEsol began from the best structure of a nearby charge. That stage found no clearly lower state that is counted.", "Only the nearest neighbours are listed, so longer bonds may be left out.", "Every value leaves out spin–orbit coupling, which in r²SCAN narrows the host's gap by 0.10 eV (8%).", "The host was relaxed with its symmetry kept. On a coarser k-mesh that both codes took, VASP's gap with the supercell's PAW files differs from our DFT code's in HSE06 by −0.017 eV (−1.0%), and in DD-RSH-CAM by −0.084 eV (−4.5%). The conduction-band bottom is set by our DFT code's gap, so depths below it from VASP's cells would change by as much against VASP's own.", "DD-RSH-CAM's share of exact exchange comes from the electronic permittivity in r²SCAN, and wasn't made self-consistent. Fitted to the screening in the random-phase approximation on r²SCAN's bands, its inverse range is 1.20 Å⁻¹.", "The search can still miss a lower structure. In 91 settled defects of a random sample, twelve further random starting structures at each charge that they held lowered the least energy at some Fermi level by over 0.1 eV in 11, in r²SCAN's first supercell. The median of those falls was 0.4 eV (17% of the gap), and the largest 1.9 eV. Counting unstable charges too, 27 of 424 states fell by over 0.1 eV. This record's values include no such further random structures.", "To scale any error here, 0.1 eV is 6% of this crystal's gap in HSE06. The tests and other runs of ours that the methods' notes cite mostly used earlier builds of the programs."], "on r²SCAN": ["Aligned by the mean electrostatic potential, HSE06's valence-band top lies 0.18 eV below r²SCAN's, and its conduction-band bottom 0.21 eV above r²SCAN's, whose gap is 1.28 eV with the supercell's settings. Unless it is said below, a deep level stays put while those edges move, so its depth changes by that edge's shift.", "With r²SCAN, VASP also relaxed the states that are stable or nearly so in a larger supercell, of 96 atoms whose images lie 13.9 Å apart, and corrected them likewise. That changed their energies by −0.02 eV at +2, −0.05 eV at +1, −0.06 eV at 0 and −0.08 eV at −1. In that cell they and the perfect crystal were last relaxed with four k-points in place of one, which by itself changed their energies by up to 0.06 eV. The results include those changes, while the structures and the relaxation that follows a capture are the first cell's. Any other charge takes the change of the nearest one that was repeated. Counting from the valence-band top, the first cell alone gave (+2/+1) at 0.73 eV; (+1/0) at 1.14 eV.", "No negative state was found to be stable in the gap (though the crossing (0/−1) lies only 0.16 eV inside the conduction band).", "At a charge of +2, it has 4 As at 2.61 Å, where Ga had 4 As at 2.46 Å. At a charge of +1, with one unpaired electron and 78% of the atoms' spin on four As and one Sb, it has 4 As at 2.68 Å, where Ga had 4 As at 2.46 Å. At a charge of 0, it has 4 As at 2.74 Å, where Ga had 4 As at 2.46 Å.", "At a charge of −2 it or the atoms near it can rearrange, but the best such structure that was found misses being stable by 0.47 eV where it comes nearest: it has 4 As at 2.69 to 3.19 Å and 1 Ga at 2.80 Å, where Ga had 4 As at 2.46 Å, and lies 0.9 Å off the site, and one As atom has moved 1.1 Å away from the defect's site.", "These energies put the crystal 3 meV per atom above its competing phases of other formulas, which is within the functional's error, so it is taken as level with them, which narrows the chemical potentials' range or fixes them.", "At a charge of +2 the defect can capture an electron from the conduction-band bottom, which frees 0.97 eV. The atoms then move, by 1.6 amu^½ Å in mass-weighted distance, and give 0.17 eV to phonons, so the emission peaks at 0.80 eV. Of that relaxation, 0.03 eV is the correction for the cell's size, mostly for the ions' polarisation beyond it. The motion and its forces are only those within the cell. By the forces that set off that motion, the phonons' mean energy is 26 meV, and so the Huang–Rhys factor is 6.5. That makes the band 0.16 eV wide at half its height in the cold, and 0.23 eV at 300 K. The two states' parabolas cross 0.93 eV up, which is the classical barrier to capture without light. Any error in HSE06's gap passes into these energies. Stiff modes rule the phonons' mean energy, so the Huang–Rhys factor is a lower bound. In our tests of an earlier version of this method in GaN, emission peaks were 0.15 to 0.9 eV too low, or 4 to 26% of its gap.", "The chemical potentials rest on energies at 0 K in r²SCAN, by our DFT code, of the elements, the host and any competing phases, each relaxed within its symmetry and searched for lower magnetic states in small cells. Those phases were picked from lists of known and predicted crystals by earlier calculations and learned potentials' estimates, so one may have been missed. Unmeasured cells that seem to be only the host with a little of the guest weren't counted."], "on HSE06": ["Our DFT code then relaxed the perfect cell and five of the defect's structures in HSE06, on the same lattice. The perfect cell's atoms hardly moved. The valence-band top and the gap of 1.67 eV are HSE06's by our DFT code for the crystal's own cell, whose atoms were relaxed likewise, but on a k-mesh and with its symmetry kept. That hardly changed the gap.", "At each structure's end our DFT code searched for a lower electronic state, with the net spin free. The atoms were held in that search, so it can miss a state that is lower only once they have moved. For the states that count it found none more than 0.03 eV lower.", "With r²SCAN, VASP also relaxed the states that are stable or nearly so in a larger supercell, of 96 atoms whose images lie 13.9 Å apart, and corrected them likewise. That changed their energies by −0.02 eV at +2, −0.05 eV at +1, −0.06 eV at 0 and −0.08 eV at −1. In that cell they and the perfect crystal were last relaxed with four k-points in place of one, which by itself changed their energies by up to 0.06 eV. HSE06 wasn't run in that cell, and its energies at those charges are given the same changes. Any other charge takes the change of the nearest one that was repeated.", "As the Fermi level rises through the gap, the defect's charge goes from +2 to +1, then 0. (+2/+1) lies 0.82 eV above the valence-band top and 0.85 eV below the conduction-band bottom. (+1/0) lies 1.20 eV above the valence-band top and 0.47 eV below the conduction-band bottom. No negative state was found to be stable in the gap (though the crossing (0/−1) lies only 0.14 eV inside the conduction band).", "Counting from the valence-band top, the study from r²SCAN's energies, in the same gap, has (+2/+1) at 0.70 eV; (+1/0) at 1.13 eV.", "At a charge of +2, it has 4 As at 2.59 Å, where Ga had 4 As at 2.46 Å. At a charge of +1, with one unpaired electron and 66% of the atoms' spin on four As and one Sb, it has 4 As at 2.68 Å, where Ga had 4 As at 2.46 Å. At a charge of 0, it has 4 As at 2.74 Å, where Ga had 4 As at 2.46 Å.", "At a charge of −2 it can rearrange, but the best such structure that was found misses being stable by 0.44 eV where it comes nearest: it has 4 As at 2.66 to 3.16 Å and 1 Ga at 2.80 Å, where Ga had 4 As at 2.46 Å, and lies 0.9 Å off the site, and one As atom has moved 1.1 Å away from the defect's site.", "The defect's own relaxation in HSE06 gained 0.00 eV at +2, 0.00 eV at +1, 0.00 eV at 0, 0.04 eV at −1 and 0.01 eV at −2.", "At a charge of +2 the defect can capture an electron from the conduction-band bottom, which frees 0.85 eV. The atoms then move, by 1.8 amu^½ Å in mass-weighted distance, and give 0.20 eV to phonons, so the emission peaks at 0.65 eV. Of that relaxation, 0.03 eV is the correction for the cell's size, mostly for the ions' polarisation beyond it. The motion and its forces are only those within the cell. By the forces that set off that motion, the phonons' mean energy is 28 meV, and so the Huang–Rhys factor is 7.1. That makes the band 0.17 eV wide at half its height in the cold, and 0.25 eV at 300 K. The two states' parabolas cross 0.55 eV up, which is the classical barrier to capture without light. Any error in HSE06's gap passes into these energies. Stiff modes rule the phonons' mean energy, so the Huang–Rhys factor is a lower bound. This hybrid's light, as it's calculated here, wasn't checked against measurement."], "on DD-RSH-CAM": ["Our DFT code then relaxed the perfect cell and five of the defect's structures in DD-RSH-CAM, on the same lattice. The perfect cell's atoms moved by up to 0.01 Å, which gained 0.01 eV, and the defect's structures were given the same moves beforehand. The valence-band top and the gap of 1.89 eV are DD-RSH-CAM's by our DFT code for the crystal's own cell, whose atoms were relaxed likewise, but on a k-mesh and with its symmetry kept. That widened the gap by 0.01 eV. DD-RSH-CAM's share of exact exchange falls from 100% at short range to 9% at long range, which is the inverse of the crystal's electronic permittivity, and is half way between at 0.4 Å.", "At each structure's end our DFT code searched for a lower electronic state, with the net spin free. The atoms were held in that search, so it can miss a state that is lower only once they have moved. For the states that count it found none more than 0.03 eV lower.", "With r²SCAN, VASP also relaxed the states that are stable or nearly so in a larger supercell, of 96 atoms whose images lie 13.9 Å apart, and corrected them likewise. That changed their energies by −0.02 eV at +2, −0.05 eV at +1, −0.06 eV at 0 and −0.08 eV at −1. In that cell they and the perfect crystal were last relaxed with four k-points in place of one, which by itself changed their energies by up to 0.06 eV. DD-RSH-CAM wasn't run in that cell, and its energies at those charges are given the same changes. Any other charge takes the change of the nearest one that was repeated.", "Counting from the valence-band top, the study from r²SCAN's energies, in HSE06's gap of 1.7 eV, has (+2/+1) at 0.70 eV; (+1/0) at 1.13 eV. That puts (+2/+1) 0.97 eV and (+1/0) 0.54 eV below HSE06's conduction-band bottom.", "At a charge of +2, it has 4 As at 2.59 Å, where Ga had 4 As at 2.46 Å. At a charge of +1, with one unpaired electron and 65% of the atoms' spin on four As and one Sb, it has 4 As at 2.66 Å, where Ga had 4 As at 2.46 Å. At a charge of 0, it has 4 As at 2.73 Å, where Ga had 4 As at 2.46 Å. At a charge of −1, with one unpaired electron, it has 4 As at 2.64 to 3.10 Å, where Ga had 4 As at 2.46 Å, and lies 0.9 Å off the site.", "At a charge of −2 it can rearrange, but the best such structure that was found misses being stable by 0.11 eV where it comes nearest: it has 4 As at 2.67 to 3.14 Å and 1 Ga at 2.81 Å, where Ga had 4 As at 2.46 Å, and lies 0.9 Å off the site, and one As atom has moved 1.1 Å away from the defect's site.", "The defect's own relaxation in DD-RSH-CAM gained 0.01 eV at +2, 0.00 eV at +1, 0.00 eV at 0, 0.04 eV at −1 and 0.02 eV at −2.", "The atoms then move, by 1.7 amu^½ Å in mass-weighted distance, and give 0.20 eV to phonons, so the emission peaks at 0.81 eV. Of that relaxation, 0.03 eV is the correction for the cell's size, mostly for the ions' polarisation beyond it. The motion and its forces are only those within the cell. By the forces that set off that motion, the phonons' mean energy is 27 meV, and so the Huang–Rhys factor is 7.2. That makes the band 0.17 eV wide at half its height in the cold, and 0.25 eV at 300 K. The two states' parabolas cross 0.84 eV up, which is the classical barrier to capture without light. Any error in DD-RSH-CAM's gap passes into these energies. Stiff modes rule the phonons' mean energy, so the Huang–Rhys factor is a lower bound. This hybrid's light, as it's calculated here, wasn't checked against measurement.", "The level (0/−1) lies so near the conduction-band bottom that the charge −1 may not be stable."]}, "run_times": ["HSE06 single point, with a search for lower states, in our DFT code, 2 runs (48 atoms): 113 to 284 s each on 8 vCPUs (AMD EPYC, Intel Xeon).", "HSE06 relaxation, with a search for lower states, in our DFT code, 6 runs (48 atoms): 70 to 402 s each on 8 vCPUs (AMD EPYC, Intel Xeon).", "HSE06 band edges of the host in our DFT code (8 atoms): 5 s on 16 vCPUs (AMD EPYC).", "HSE06 relaxation of the host's own cell in our DFT code (8 atoms): 14 s on 8 vCPUs (AMD EPYC).", "HSE06 band edges of the host in our DFT code (8 atoms): 12 s on 8 vCPUs (AMD EPYC).", "DD-RSH-CAM single point, with a search for lower states, in our DFT code, 2 runs (48 atoms): 141 to 258 s each on 8 vCPUs (AMD EPYC, Intel Xeon).", "DD-RSH-CAM relaxation, with a search for lower states, in our DFT code, 6 runs (48 atoms): 105 to 1,207 s each on 8 vCPUs (AMD EPYC, Intel Xeon).", "DD-RSH-CAM band edges of the host in our DFT code (8 atoms): 8 s on 16 vCPUs (AMD EPYC).", "DD-RSH-CAM relaxation of the host's own cell in our DFT code (8 atoms): 29 s on 8 vCPUs (Intel Xeon).", "DD-RSH-CAM band edges of the host in our DFT code (8 atoms): 76 s on 8 vCPUs (Intel Xeon).", "HSE06 single point of a reference in our DFT code, 2 runs (2 to 4 atoms): 18 to 23 s each on 8 vCPUs (AMD EPYC).", "r²SCAN single point, with a search for lower states, in our DFT code, 4 runs (48 atoms): 27 to 300 s each on 8 vCPUs (AMD EPYC, Intel Xeon).", "r²SCAN single point of a reference in our DFT code, 2 runs (2 to 4 atoms): 4 to 5 s each on 8 vCPUs (AMD EPYC).", "G₀W₀ of the host in our DFT code (8 atoms): 9 s on 16 vCPUs (AMD EPYC).", "G₀W₀ of a doped supercell in our DFT code, 2 runs (48 atoms): 53 to 72 s each on 16 vCPUs (AMD EPYC)."]}